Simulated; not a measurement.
{"formula": "Tl4CdV5O15Cl", "space_group": "P4", "property": "piezoelectric response", "method": {"name": "r²SCAN, from the Berry phases and stresses of strained cells, the Born charges and the vibrations at Γ, at 0 K", "program": "dft", "known_error": "In our tests of r²SCAN on three crystals like wurtzite, d₃₃ was 2 to 20% from the measured one, and a soft crystal's coefficients, or those whose electrons' and atoms' parts largely cancel, can be much further off."}, "notes": ["The coefficients are the independent ones of one domain, in Voigt's notation, with x along a and y in the plane of a and b. e is for a held strain, and d for a free crystal. Both change sign in the inverted crystal.", "The values leave out spin–orbit coupling.", "The remaining notes are on the crystal's structure and ground state.", "In our tests on thirteen oxides of pentavalent V, the gap in r²SCAN was from 13% narrower than the measured one to 30% wider, and more often wider."], "structure": {"cell": {"a": 9.127, "c": 5.489}, "sites": [["Tl", "4d", 0.163, 0.3167, 0], ["Cd", "1a", 0, 0, 0.5828], ["V", "1b", 0.5, 0.5, 0.541], ["V", "4d", 0.1431, 0.6199, 0.5216], ["O", "1b", 0.5, 0.5, 0.2533], ["O", "2c", 0, 0.5, 0.6265], ["O", "4d", 0.1168, 0.7874, 0.6409], ["O", "4d", 0.1425, 0.6278, 0.224], ["O", "4d", 0.3092, 0.5516, 0.6317], ["Cl", "1a", 0, 0, 0.1105]], "relaxed_in": "r²SCAN", "starting_structure": "a measured one from the Crystallography Open Database"}, "values": {"largest_longitudinal_e_C_per_m2": 0.57, "largest_longitudinal_d_pC_per_N": 27.0, "largest_shear_d_pC_per_N": 21.3, "size_of_hydrostatic_d_pC_per_N": 21.3, "largest_longitudinal_g_mV_m_per_N": 242, "largest_thickness_coupling_k2_percent": 11.4, "largest_shear_thickness_coupling_k2_percent": 5.4, "largest_clamped_film_e31f_C_per_m2": 0.33, "largest_harvesting_figure_GPa": 0.97, "e_C_per_m2": {"e14": -0.08, "e15": -0.21, "e31": -0.18, "e33": -0.57}, "d_pC_per_N": {"d14": -5.9, "d15": -15.4, "d31": 2.9, "d33": -27.0}, "elastic_constants_GPa": {"C11": 104, "C12": 51.2, "C13": 23.0, "C33": 26.0, "C44": 13.4, "C66": 26.0, "C16": 1.8}}, "ground_state": {"method": "r²SCAN", "program": "dft", "energy_above_hull_meV_per_atom": 0, "magnetic_order": "none"}, "notes_on_the_results": {"notes": ["The longitudinal e is largest in size along c, at −0.57 C/m². Of that, +0.63 comes from the electrons with the atoms held, and −1.20 from the atoms' shifts.", "A plate's most nearly longitudinal thickness vibration has a coupling k² of up to 11.4%, with the plate's normal along c. Along it, the static permittivity with the cell held is 11.0, and the stiffness against stretching is 26 GPa. A shear thickness vibration's k² is up to 5.4%, with the normal along (x, y, z) = (0.48, 0.00, 0.87). Its motion is along (x, y, z) = (−0.59, 0.05, 0.80), with an e of 0.29 C/m² in size and a stiffness at zero field of 12.3 GPa. The static permittivity along that normal is 14.0.", "In a film that its substrate holds in the plane, the transverse coefficient e₃₁,f, which is the charge on its faces for a stretch in the plane, is up to 0.33 C/m² in size, with the film's normal along c. With that normal, e₃₁,f is +0.33 C/m² for any stretch in the plane. Of the +0.33, −0.88 comes from the electrons with the atoms held, and +1.21 from the atoms' shifts. The harvesting figure e₃₁,f²/ε is up to 0.97 GPa, with the normal along c, where the film's relative permittivity is 12.4.", "In size, the largest longitudinal d is 27.0 pC/N, along c. The largest voltage coefficient g of a plate with electrodes on its faces, which is d over the free crystal's permittivity, both along its normal, is 242 mV m/N, along c. The largest shear coefficient of any cut is 21.3 pC/N in size, with the field along any direction 46° from c, and the shear in a plane that contains the field. The hydrostatic coefficient, which is the polarisation that an equal pressure on all sides gives, is 21.3 pC/N in size. For a field along the polar axis, in whichever sense gives the larger result, the least of the three principal strain coefficients is −2.9 pC/N."]}, "run_times": {"this_property": ["r²SCAN DFPT Γ-point phonons, permittivity and Born charges with their ground state (26 atoms, 45 k-points, further k-points of its own for the field's response): 2.6 min on 16 vCPUs (Intel Xeon).", "r²SCAN single point with Berry-phase polarisation, 2 runs (26 atoms, 45 k-points): 46 to 66 s each on 4 vCPUs (Intel Xeon).", "r²SCAN single point with Berry-phase polarisation, 3 runs (26 atoms, 45 k-points): 14 to 21 s each on 16 vCPUs (Intel Xeon), summing to 56 s.", "Together these used 65 vCPU-minutes."]}}